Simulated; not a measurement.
{"material": "amorphous Sn₇₂W₁₈Si₁₀ oxide", "nominal_atomic_percent": {"O": 68.55, "Si": 3.14, "Sn": 22.64, "W": 5.66}, "how_its_cells_were_made": "The learned potential PET-MAD-S 1.6 cooled 6 melts of about 102 atoms (starting temperature 3300 to 3700 K) at 73 to 82 K/ps, with its pressure corrected to DFT's, to 45% of their starting temperature, and then to 300 K in a few ps. VASP, in r²SCAN+rVV10 without spin, then relaxed each glass's atoms and volume at 0 K. Springs kept the hot anions from pairing. So fast a quench leaves more disorder than a real glass has, and the composition may really crystallise or unmix.", "cells": 6, "density": {"method": "The volume that VASP's r²SCAN+rVV10 gave after the learned potential's quench.", "known_error": "It was 4% from the measured density (root mean square) in 45 oxide glasses and dense films.", "g_per_cm3": 6.05}, "thermal_conductivity": {"method": "Calculated by the harmonic theory of Allen and Feldman, in r²SCAN+rVV10 without spin, by our plane-wave PAW DFT code. That relaxed each cell's atoms again at its volume, to 0.003 eV/Å, and found its force constants by perturbation theory, at 500 eV and Γ. They were interpolated to 4×4×4 wavevectors, with the long-ranged forces of the Born charges. A mode's diffusivity sums its couplings to the others by the heat flux, and we gave that sum's delta function a Gaussian's standard deviation of 1.1 to 1.2 meV, which is four spacings of the lower half of the modes. The modes have Bose–Einstein statistics, and the structure is frozen at every temperature. Anharmonicity, the long free paths of sound waves, any electrons' heat and a film's interfaces are left out.", "known_error": "It usually reads low, and it failed its check on films. For about 55 bulk oxide glasses at room temperature, it gave a median 0.8 of the measured value, and 0.65 to 1.1 for eight in ten. About a quarter of those were measured as diffusivities, which we multiplied by our own heat capacities. For 19 oxide and nitride films the median was 0.8 too, but that range was 0.5 to 1.6, and it predicted the changes between one laboratory's films no better than assuming none. In–Zn and In–Ga–Zn oxides read 0.45 to 0.75, and no oxide of Hf or Zr could be checked. Other temperatures are nearly unchecked, and the cold values can be much lower still, as Si₃N₄'s was at 100 K.", "numerical_tests": "In tests on three to fourteen oxide cells each, other k-points, a higher cutoff or HSE06 moved the value at 300 K by under 2%. Twice the atoms moved Al₂O₃'s by 2%, and SiO₂'s by −1 ± 8%. VASP's force constants, with our own sum, agreed within 3% in two cells.", "at_300_k_w_per_m_k": 0.639, "its_standard_error_over_the_cells": 0.02, "by_cell_at_300_k_w_per_m_k": {"1": 0.641, "2": 0.675, "3": 0.611, "4": 0.567, "5": 0.635, "6": 0.705}, "thermal_diffusivity_at_300_k_mm2_per_s": 0.286, "by_temperature_w_per_m_k": {"100 K": 0.362, "150 K": 0.474, "200 K": 0.549, "250 K": 0.602, "300 K": 0.639, "400 K": 0.687, "500 K": 0.714, "600 K": 0.731}}, "minimum_thermal_conductivity": {"method": "Cahill and Pohl's formula, for comparison, with the speeds of sound from Voigt's averages of VASP's r²SCAN+rVV10 elastic constants. For those a learned potential proposed how the ions follow a strain.", "known_error": "For about 75 oxides and nitrides, the value at 300 K was a median 1.0 times the measured one, and 0.7 to 1.6 for eight in ten. Such cells' Young's moduli average about a fifth under the measured ones, so the speeds are probably a tenth low.", "longitudinal_and_transverse_speeds_km_per_s": [4.5, 2.41], "at_300_k_w_per_m_k": 0.84, "at_high_temperature_w_per_m_k": 0.91}, "thermodynamics": {"method": "Our harmonic sums over the same r²SCAN+rVV10 modes of our DFT code, at constant volume.", "known_error": "They weren't checked against measurements. They leave out anharmonicity, expansion, the glass transition and the configurational entropy.", "heat_capacity_j_per_g_k": {"100 K": 0.157, "150 K": 0.231, "200 K": 0.29, "250 K": 0.335, "300 K": 0.369, "400 K": 0.415, "500 K": 0.442, "600 K": 0.46}, "vibrational_entropy_at_300_k_j_per_k_and_mole_of_atoms": 19.5, "zero_point_energy_mev_per_atom": 73.9}, "vibrations": {"method": "Our sums over the same harmonic r²SCAN+rVV10 modes and Allen–Feldman diffusivities of our DFT code, with the cells pooled. A participation ratio is 1 where all atoms share a mode's energy equally.", "known_error": "They weren't checked against measurements. In four cells of various glasses, VASP's wavenumbers agreed within about 5 cm⁻¹ (root mean square). So small a cell describes the lowest band poorly, and overstates a localised mode's participation ratio.", "columns": ["per cent of the modes", "their mean diffusivity in mm²/s", "per cent of the conductivity at 300 K", "their mean participation ratio at Γ", "per cent of the infrared intensity at Γ, by the Born charges of every cell"], "by_wavenumber_per_cm": {"0 to 100": [9.5, 0.542, 24.6, 0.25, 0.8], "100 to 200": [18.4, 0.367, 31.1, 0.35, 5.1], "200 to 300": [16.3, 0.268, 18.7, 0.37, 10.5], "300 to 400": [12.4, 0.195, 9.3, 0.3, 11.5], "400 to 500": [11.5, 0.173, 6.6, 0.24, 12.9], "500 to 600": [9.4, 0.166, 4.4, 0.19, 14.1], "600 to 700": [7.1, 0.152, 2.4, 0.13, 12.2], "700 to 800": [6.0, 0.143, 1.6, 0.11, 10.7], "800 to 900": [4.4, 0.151, 0.9, 0.1, 12.5], "900 to 1000": [3.2, 0.09, 0.3, 0.07, 5.8], "1000 to 1100": [1.7, 0.039, 0.1, 0.03, 3.8]}}, "dielectric_response": {"method": "Perturbation theory in r²SCAN+rVV10 by our DFT code, on a shifted 2×2×2 mesh, with the ions' part from the harmonic modes at Γ. One soft mode can dominate that part in a cell, so these are medians over every cell.", "known_error": "These weren't themselves checked against measurements. In 356 oxide cells both constants were a median 2% above those of a method in VASP, whose static constant erred by about 25% against measured oxides. That one was 1.6 to 1.8 times too high for five of nine films with much La or Zr, and only 0.4 to 0.6 of the four highest measured constants, those of Nb₂O₅, SrTa₂O₆, LaLuO₃ and a bismuth borate.", "electronic_dielectric_constant": 3.94, "static_dielectric_constant": 12.7, "mean_born_charges_e": {"O": -1.98, "Si": 3.34, "Sn": 4.2, "W": 5.41}}, "run_times": ["r²SCAN+rVV10 relaxation, perturbation theory with a field and Allen–Feldman sums in our DFT code, 6 runs (101 to 102 atoms): 594 to 734 s each on 16 vCPUs (AMD EPYC, Intel Xeon)."]}